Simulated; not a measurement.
{"formula": "EuSnF7", "space_group": "P2_1", "property": "electronic permittivity and Born charges", "method": {"name": "HSE06 perturbation theory, with the ions held, on the structure from r²SCAN, in its magnetic order", "program": "dft", "known_error": "In our tests of HSE06 on 15 magnetic insulators, beside four in which it gave no value or didn't finish, the electronic permittivity was typically 6% from the measured one, and no crystal's mean error was much over 10%, except in two compounds of Eu, whose values were 20 and 51% too high."}, "notes": ["The indices and the reflectance, at normal incidence, hold well below the gap and above the vibrations, and the polarisability is by Clausius and Mossotti's relation. A single permittivity is a mean over directions, and the single index and the reflectance follow from the mean electronic permittivity. The principal indices are listed lowest first, and the birefringence is their spread.", "Tensors have x along a and y in the plane of a and b, and a Born tensor is that of the atom at its site's listed position, with a row for each direction of the field. An element's sites are numbered in the structure's order.", "The structure's stability wasn't tested in HSE06.", "The values leave out spin–orbit coupling.", "The remaining notes are on the crystal's structure and ground state.", "A real form can lie above another if it is made at high pressure or temperature. DFT can also misrank two forms, as r²SCAN puts rutile above anatase, and hcp Co above bcc.", "r²SCAN puts Eu's filled 4f levels too high, which narrows the gap of a compound of divalent Eu or closes it, and its volume can be 5% too small. It also binds trivalent Eu too weakly, by about 0.6 eV for each Eu atom beyond its usual error, in our test against measurement.", "Beside the open 4f shell of trivalent Ce, Eu or Yb, the gap in r²SCAN usually opens at the 4f levels, and was 4 to 8 times too narrow in our tests on five oxides.", "With spin–orbit coupling a gap in r²SCAN is usually too narrow, so it needn't be nearer the real one than the gap without.", "r²SCAN can choose the wrong magnetic order, or give one to a crystal that really has none."], "caution": "Some of these results are doubtful; see the notes after them.", "values": {"electronic_permittivity": 2.13, "refractive_index": 1.46, "principal_refractive_indices": [1.454, 1.459, 1.467], "birefringence": 0.012, "reflectance_below_the_gap": 0.035, "electronic_polarisability_Å3_per_formula_unit": 9.15, "electronic_permittivity_tensor": [[2.12, 0, 0], [0, 2.13, 0], [0, 0, 2.15]], "born_charges_e": [{"site": "Eu", "mean": 4.01, "tensor": [[3.85, 0.08, 0.06], [0.05, 4.02, 0.07], [0.02, -0.06, 4.15]]}, {"site": "Sn", "mean": 3.97, "tensor": [[4.04, 0.08, -0.1], [-0.06, 3.94, 0], [-0.05, -0.03, 3.94]]}, {"site": "F1", "mean": -1.1, "tensor": [[-1.28, 0.6, 0.13], [0.64, -1.27, -0.11], [0.14, -0.13, -0.74]]}, {"site": "F2", "mean": -1.25, "tensor": [[-0.84, 0.33, -0.31], [0.35, -1.46, 0.75], [-0.26, 0.68, -1.44]]}, {"site": "F3", "mean": -1.11, "tensor": [[-1.3, -0.62, 0.16], [-0.61, -1.28, 0.1], [0.17, 0.11, -0.75]]}, {"site": "F4", "mean": -1.18, "tensor": [[-0.68, -0.01, 0], [0.01, -0.67, 0.03], [0.01, 0.03, -2.18]]}, {"site": "F5", "mean": -1.04, "tensor": [[-0.92, 0, 0.36], [0.01, -0.68, -0.01], [0.32, 0, -1.51]]}, {"site": "F6", "mean": -1.15, "tensor": [[-1.4, 0.68, -0.15], [0.71, -1.32, 0.15], [-0.16, 0.15, -0.73]]}, {"site": "F7", "mean": -1.16, "tensor": [[-1.46, -0.71, -0.17], [-0.7, -1.29, -0.15], [-0.19, -0.18, -0.74]]}]}, "structure": {"cell": {"a": 6.092, "b": 5.708, "c": 8.239, "beta": 102.32}, "sites": [["Eu", "2a", 0.1575, 0, 0.1887], ["Sn", "2a", 0.3109, -0.0099, 0.7253], ["F", "2a", 0.0567, 0.2078, 0.7111], ["F", "2a", 0.0475, 0.3139, 0.0267], ["F", "2a", 0.1114, 0.7131, 0.7074], ["F", "2a", 0.2634, -0.0009, 0.4822], ["F", "2a", 0.3655, -0.0135, 0.9693], ["F", "2a", 0.4641, 0.7436, 0.2609], ["F", "2a", 0.4403, 0.2684, 0.2692]], "relaxed_in": "r²SCAN", "starting_structure": "a measured one from the Crystallography Open Database"}, "ground_state": {"method": "r²SCAN", "program": "dft", "energy_above_hull_meV_per_atom": 8, "magnetic_order": "ferromagnetic", "kind_of_order_is_decided_in_this_method": false}, "notes_on_the_results": {"notes": ["Where the gap without exact exchange is narrow or closed, as it is here, HSE06's electronic permittivity can be far off.", "The remaining notes are on the crystal's structure and ground state.", "The crystal lies 8 meV per atom above another structure of this formula, one from the Materials Project in space group P2_1/c.", "Its Eu has a moment of about 6 μB, which marks it as trivalent, or nearly so. The real trivalent ion has no moment in its ground state, since its orbital moment, which is left out here, cancels its spin. r²SCAN also puts its one empty majority-spin 4f level at or just above the Fermi level, which closes any real gap or makes it far too narrow.", "The magnetic order is undecided, since the lowest states are too close to rank with confidence."]}, "run_times": {"this_property": ["HSE06 single point (18 atoms, 36 k-points, spin-polarised): 61 s on 16 vCPUs (AMD EPYC).", "HSE06 DFPT permittivity and Born charges with their ground state (18 atoms, 36 k-points, spin-polarised): 71 min on 32 vCPUs (Intel Xeon).", "Together these used 38 vCPU-hours."]}}